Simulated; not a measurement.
{"formula": "NbPd12Au3", "space_group": "P4/mmm", "property": "Bader charges", "method": {"name": "r²SCAN, with Bader's analysis of the density", "program": "our DFT code", "known_error": "In our tests on over 100 crystals, our DFT code's and VASP's mean charges of an element differed by 0.01 e in the median, and by about 0.3 e at most, in perchlorates, where our DFT code's match a calculation with all the electrons."}, "notes": ["Sites are numbered by element in the order of the structure's list, and are given only where an element's atoms differ by 0.05 e or more.", "A Bader charge is not an oxidation state: in a salt it's usually smaller, and in an alloy it also counts how the atoms share the space.", "Our own script averages the atoms' charges, and gives any maximum of the density on a bond between two like atoms of a non-metal or metalloid to those atoms.", "Electrons between the atoms, as in an electride, count as an atom's unless the density has a maximum there.", "The values leave out spin–orbit coupling."], "caution": "The crystal's structure or ground state is in some doubt; see the notes after the results.", "structure": {"cell": {"a": 3.956, "c": 15.829}, "sites": [["Nb", "1a", 0, 0, 0], ["Pd", "1c", 0.5, 0.5, 0], ["Pd", "1d", 0.5, 0.5, 0.5], ["Pd", "2h", 0.5, 0.5, 0.2476], ["Pd", "4i", 0, 0.5, 0.1191], ["Pd", "4i", 0, 0.5, 0.375], ["Au", "1b", 0, 0, 0.5], ["Au", "2g", 0, 0, 0.2492]], "relaxed_in": "r²SCAN", "starting_structure": "a calculated one from the Alexandria database"}, "values": {"mean_charges_e": {"Nb": 1.58, "Pd": -0.09, "Au": -0.18}, "charges_of_unlike_sites_e": {"Pd1": -0.39, "Pd2": 0.05, "Pd3": 0.02, "Pd4": -0.24, "Pd5": 0.05}, "mean_basin_volumes_Å3": {"Nb": 12.4, "Pd": 15.3, "Au": 17.4}}, "ground_state": {"method": "r²SCAN", "program": "our DFT code", "energy_above_hull_meV_per_atom": 22, "magnetic_order": "ferromagnetic", "kind_of_order_is_decided_in_this_method": false}, "notes_on_the_results": {"notes": ["The remaining notes are on the crystal's structure and ground state.", "The magnetic order is undecided, since the lowest states are too close to rank with confidence. DFT often gives a metal weak moments that the real one lacks, so this one's may not be real."]}, "run_times": {"this_property": ["Our DFT code, r²SCAN single point with Bader charges (16 atoms, 1,152 k-points, spin-polarised): 1.7 min on 16 vCPUs (AMD EPYC)."]}}